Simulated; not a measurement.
{"formula": "SrFeAgP", "space_group": "P4/nmm", "property": "magnetic ground state among collinear orders", "method": {"name": "r²SCAN", "program": "dft", "known_error": "On metals of V to Ni other than oxides and halides in our tests, it told rightly whether a magnet has a net moment or is an antiferromagnet in 82 of 96, made strong magnets' net moments 14% too large on average, and gave moments to 13 of 22 that have no magnetic order. Its competing phases and elements may have used any of our builds. Put on one zero, their energies agreed within 0.13 meV per atom in nine of ten, but about one magnetic run in fifty ended in another state."}, "notes": ["The moments are spins alone, and a site's is that within a sphere whose radius is about 0.4 of its atom's shortest bond.", "r²SCAN puts the magnetic metals Cr, Fe and Co too low in energy beside many of their compounds, so one that has been made can seem unstable, most of all where that element is among its competing phases.", "Plain r²SCAN's moments in the antiferromagnetic metals that we tested were about right where the measured ones are large, but 1 to 2 μB too high where those are about 2 μB or less. Plain r²SCAN also gives moments, small or large, to many metals that have no magnetic order.", "In square sheets of Fe in tetrahedra, r²SCAN gives moments that are too large, and often a gap. Real crystals with such sheets are mostly metals, with smaller moments or, as in FeSe and LiFeAs, no magnetic order."], "caution": "Some of these results are doubtful; see the notes after them.", "structure": {"origin_choice": 2, "cell": {"a": 3.865, "c": 11.175}, "sites": [["Sr", "2c", 0.25, 0.25, 0.2515], ["Fe", "2a", 0.75, 0.25, 0], ["Ag", "2b", 0.75, 0.25, 0.5], ["P", "2c", 0.25, 0.25, 0.8863]], "relaxed_in": "r²SCAN", "starting_structure": "a calculated one from the Alexandria database"}, "values": {"magnetic_order": "antiferromagnetic", "kind_of_order_is_decided_in_this_method": true, "net_moment_μB_per_formula_unit": 0.0, "site_moments_μB": {"Fe": [2.47, -2.47]}, "list_of_orders": [{"order": "the ground state's order (spins opposed in half of the Fe–Fe pairs at 2.73 Å, all at 3.86 Å and none at 11.19 Å)", "energy_meV_per_magnetic_atom": -220}, {"order": "spins opposed in half of the Fe–Fe pairs at 2.73 Å, all at 3.86 Å and all at 11.19 Å", "energy_meV_per_magnetic_atom": -218}, {"order": "spins opposed in half of the Fe–Fe pairs at 2.73 Å, half at 3.86 Å and all at 11.19 Å", "energy_meV_per_magnetic_atom": -92}, {"order": "spins opposed in all of the Fe–Fe pairs at 2.73 Å, none at 3.86 Å and none at 11.19 Å", "energy_meV_per_magnetic_atom": -47}, {"order": "parallel spins", "energy_meV_per_magnetic_atom": 0}]}, "ground_state": {"method": "r²SCAN", "program": "dft", "energy_above_hull_meV_per_atom": 109}, "notes_on_the_results": {"notes": ["By their coarse meshes of k-points, the list's energies can be several meV off.", "Spins are opposed in half of the Fe–Fe pairs at 2.73 Å and in all at 3.86 Å. The spins form alternating (110) layers, 2.7 Å apart.", "This is the lowest state found from 23 collinear starts. The list's distances and energies, per Fe, are from rougher runs with fewer k-points, on one structure close to the final one. With the two compared states relaxed and with the full k-points, this state lies 158 meV per Fe below parallel spins. The list leaves out further states, from +3.3 up.", "In its magnetic order, a distortion strains the crystal by up to 0.9%, which is averaged out in the structure that is given."]}}